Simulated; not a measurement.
{"formula": "SrSnO3", "space_group": "R-3c", "property": "refractive index and optical absorption", "method": {"name": "r²SCAN by independent particles, moved to HSE06's gap, without excitons, local fields, phonons or spin–orbit coupling", "program": "dft", "known_error": "In our tests on 54 crystals with direct gaps over 1.2 eV, it missed the refractive index measured below the gap by 3% on average, while Abbe numbers were about a quarter too high, and absorption near the edge was often only half the measured."}, "notes": ["The onsets share the error of HSE06's gap. In our tests on 31 oxides and halides of Zn, Cd, Ga, In, Ge, Sn or Sb, HSE06's gap was nearly always narrower than the measured one, by 0.55 eV on average.", "The remaining notes are on the crystal's structure and ground state.", "The gap in r²SCAN is typically 20 to 30% too narrow, by our tests."], "structure": {"cell": {"a": 5.75, "c": 13.9}, "sites": [["Sr", "6a", 0, 0, 0.25], ["Sn", "6b", 0, 0, 0], ["O", "18e", 0.4389, 0, 0.25]], "relaxed_in": "r²SCAN", "starting_structure": "a calculated one from the Open Quantum Materials Database"}, "values": {"refractive_index_at_long_wavelengths": 1.92, "electronic_permittivity": 3.69, "refractive_index_at_589_nm": 1.96, "refractive_index_at_589_nm_by_polarisation": {"across c": 1.97, "along c": 1.94}, "birefringence_at_long_wavelengths": 0.024, "birefringence_at_589_nm": 0.025, "abbe_number": 33, "onset_of_direct_absorption_at_1_per_μm_eV": 4.02, "onset_above_band_gap_eV": 0.54, "onset_of_direct_absorption_at_10_per_μm_eV": 4.55, "direct_absorption_at_589_nm_per_μm": 0, "efficiency_of_an_ideal_solar_cell_0.5_μm_thick_by_direct_absorption_percent": 0.0}, "ground_state": {"method": "r²SCAN", "program": "dft", "energy_above_hull_meV_per_atom": 0, "magnetic_order": "none"}, "notes_on_the_results": {"notes": ["Every transition is moved up by 0.91 eV, which makes the least direct gap 3.63 eV, as in HSE06. The band gap in HSE06 is 3.48 eV, and without phonons nothing is absorbed between the two.", "The transition across r²SCAN's least direct gap, at Γ, is forbidden or nearly so: its Kane energy 2|p|²/m is under 0.01 eV. The first transition at that point whose mean Kane energy is 1 eV or more lies 0.35 eV higher.", "Direct absorption that is under 1 per μm, but can still matter in a thick piece, begins at the least direct gap of 3.63 eV.", "Some polarisation reaches 1 per μm at 3.98 eV, and at 4.13 eV all of them do, a spread of 0.15 eV. By axis, it is first reached at 4.13 eV across c and 3.98 eV along c.", "Up to 11 eV, the mean ε₂, smoothed, has a peak of 5.3 at 9.6 eV."]}, "run_times": {"this_property": ["HSE06 single point (10 atoms, 4×4×4 k-mesh): 7 s on 16 vCPUs (AMD EPYC).", "r²SCAN single point with independent-particle optics, 2 runs (10 atoms, 5×5×5 k-mesh): 7 s (1 k-point for the optics, 27 empty bands) and 1.7 min (40 empty bands) on 4 vCPUs (AMD EPYC).", "Together these used 9.3 vCPU-minutes."]}}